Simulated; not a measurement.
{"formula": "RbCuPtCl6", "space_group": "P312", "property": "refractive index and optical absorption", "method": {"name": "r²SCAN+rVV10 by independent particles, moved to HSE06's gap, without excitons, local fields, phonons or spin–orbit coupling", "program": "dft", "known_error": "In our tests on 54 crystals with direct gaps over 1.2 eV, it missed the refractive index measured below the gap by 3% on average, while Abbe numbers were about a quarter too high, and absorption near the edge was often only half the measured."}, "notes": ["The onsets share the error of HSE06's gap. We have no test on such crystals, and in our tests on nine compounds of Pd, Pt or Ir without moments, none an oxide, fluoride or chloride, HSE06 missed the measured gap by 0.3 eV on average, either way.", "Coordinates of k are in the reciprocal axes of the conventional cell.", "The remaining notes are on the crystal's structure and ground state.", "r²SCAN binds monovalent Cu in halides too weakly against divalent Cu and the metal, by 0.3 to 0.5 eV for each Cu atom in our tests against measurement. So it makes the real CuCl, CuBr and CuI unstable, and halides with less Cu too stable.", "r²SCAN+rVV10 puts Cu's and Ag's filled d levels too high, so such a compound's gap is typically 1 to 2 eV too narrow, and can close."], "caution": "Some of these results are doubtful; see the notes after them.", "structure": {"cell": {"a": 6.34, "c": 7.156}, "sites": [["Rb", "1a", 0, 0, 0], ["Cu", "1d", "1/3", "2/3", 0.5], ["Pt", "1f", "2/3", "1/3", 0.5], ["Cl", "6l", 0.3748, 0.0178, 0.6855]], "relaxed_in": "r²SCAN+rVV10", "starting_structure": "a calculated one from the Alexandria database"}, "values": {"refractive_index_at_long_wavelengths": 2.15, "electronic_permittivity": 4.63, "refractive_index_at_589_nm": 1.98, "refractive_index_at_589_nm_by_polarisation": {"across c": 2.02, "along c": 1.89}, "birefringence_at_long_wavelengths": 0.378, "birefringence_at_589_nm": 0.137, "abbe_number": null, "onset_of_direct_absorption_at_1_per_μm_eV": 1.48, "onset_above_band_gap_eV": 0.05, "onset_of_direct_absorption_at_10_per_μm_eV": 1.48, "direct_absorption_at_589_nm_per_μm": 0.061, "efficiency_of_an_ideal_solar_cell_0.5_μm_thick_by_direct_absorption_percent": 16.9}, "ground_state": {"method": "r²SCAN+rVV10", "program": "dft", "energy_above_hull_meV_per_atom": 116, "magnetic_order": "none"}, "notes_on_the_results": {"notes": ["Every transition is moved up by 1.07 eV, which makes the least direct gap 1.48 eV, as in HSE06. The band gap in HSE06 is 1.43 eV, and without phonons nothing is absorbed between the two.", "The transition across r²SCAN+rVV10's least direct gap, at a point near k = (0.67, −0.33, 0.08), is weak: its Kane energy 2|p|²/m is 0.01 eV, as a mean over polarisations (0.02 across c and 0.00 along c). That is summed over the 2 transitions within about 0.03 eV of the lowest. No transition at that point up to 3.0 eV higher has a mean Kane energy of 1 eV. But absorption is strong just above that gap, so the transition across the least direct gap doesn't describe the edge.", "Up to 8 eV, the mean ε₂, smoothed by 0.1 eV, has 5 peaks, of which the lowest in energy and the most prominent are 7.2 at 1.6 eV, 2.2 at 2.3 eV, 5.9 at 4.9 eV and 7.5 at 6.4 eV.", "Light of 589 nm lies above the direct gap, so the index there is the real part of a complex one, which we haven't tested and which can change fast with the wavelength. The mean index doesn't rise from 656 nm to 486, where it is 1.45 and 1.39, so it has no Abbe number.", "Sunlight (AM1.5G) offers 31.5 mA/cm² above the band gap of 1.43 eV, of which a film 500 nm thick on a mirror, with no reflection at its front, absorbs 16.4. With only the radiative loss of a perfect absorber with that gap, a film's efficiency would be 16.9%. That is as uncertain as the absorption near the edge.", "The shift exceeds the gap that it corrects, so the strength of the absorption near the edge is uncertain. If p, d or f levels of Pt form a band edge, spin–orbit coupling mixes them, which can brighten a weak or forbidden transition, though not one that parity forbids."]}, "run_times": {"this_property": ["HSE06 single point with band energies (9 atoms, 81 k-points, bands at 9 k-points): 23 s on 16 vCPUs (AMD EPYC).", "r²SCAN+rVV10 single point with independent-particle optics (9 atoms, 150 k-points, 75-point k-mesh for the optics, 94 bands, k·p interpolation between the k-points): 77 s on 4 vCPUs (Intel Xeon).", "r²SCAN+rVV10 single point with independent-particle optics (9 atoms, 150 k-points, 1 k-point for the optics, 18 empty bands): 85 s on 4 vCPUs (Intel Xeon).", "Together these used 17 vCPU-minutes."]}}